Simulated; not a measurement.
{"formula": "Na4Sm3BiSe8", "space_group": "R-3m", "property": "effective masses", "method": {"name": "r²SCAN+rVV10 without spin–orbit coupling or phonons, as the bare bands' conductivity masses, averaged over each edge's carriers at 300 K", "program": "Our DFT code and BoltzTraP2 26.3.1", "known_error": "Without spin–orbit coupling, masses in compounds of Tl, Pb, Bi, Po or At can be far off, and in our tests on two lead chalcogenides were about four times the measured ones or more."}, "notes": ["A carrier's mass is the harmonic mean over directions.", "The distance to the next band is the least at one k-point, among the states within 0.1 eV of the edge.", "Spin–orbit coupling on its heavy atoms can change the masses markedly.", "Real 4f levels, which are left out, can lie within the gap, and then take the place of a band edge.", "The calculated cell is nearly 4 copies of a smaller one. That folds the bands, so the next band can be the same one, brought from another wavevector.", "The remaining notes are on the crystal's structure and ground state.", "Sm is calculated as trivalent, with its 4f electrons held in the core, so their moment and levels are left out. Its PAW file is pslibrary's, regenerated with an added f projector that was set by agreement with VASP.", "Sm's empty 4f level may really lie below the conduction band, and narrow the gap.", "Without spin–orbit coupling, the gap in r²SCAN+rVV10 of a compound of Pb, Bi or Po can be far wider than the real one, as it is in PbTe and Bi₂Te₃.", "With spin–orbit coupling a gap in r²SCAN+rVV10 is usually too narrow, so it needn't be nearer the real one than the gap without.", "The ground state's values with spin–orbit coupling are our DFT code's without it, plus the changes that VASP finds in r²SCAN, since our DFT code can't add it with our PAW files that hold 4f electrons in the core."], "caution": "The crystal's structure or ground state is in some doubt; see the notes after the results.", "structure": {"cell": {"a": 8.384, "c": 20.666}, "sites": [["Na", "3a", 0, 0, 0], ["Na", "9e", 0.5, 0, 0], ["Sm", "9d", 0.5, 0, 0.5], ["Bi", "3b", 0, 0, 0.5], ["Se", "6c", 0, 0, 0.2456], ["Se", "18h", 0.166, 0.834, 0.087]], "relaxed_in": "r²SCAN+rVV10", "starting_structure": "a calculated one from the Alexandria database"}, "values": {"electron_mass_mₑ": 0.66, "electron_masses_by_direction_mₑ": {"in the ab plane": 0.61, "along c": 0.78}, "electron_density_of_states_mass_mₑ": 1.1, "effective_density_of_conduction_states_at_300_K_per_cm3": 2.8e+19, "distance_to_the_next_conduction_band_eV": 0.0, "hole_mass_mₑ": 1.1, "hole_masses_by_direction_mₑ": {"in the ab plane": 0.89, "along c": 2.1}, "hole_density_of_states_mass_mₑ": 3.8, "effective_density_of_valence_states_at_300_K_per_cm3": 1.9e+20, "distance_to_the_next_valence_band_eV": 0.0}, "ground_state": {"method": "r²SCAN+rVV10", "program": "our DFT code", "energy_above_hull_meV_per_atom": 2, "magnetic_order_without_4f_moments": "none"}, "notes_on_the_results": {"notes": ["Two bands meet at the conduction bottom, to within 5 meV.", "The remaining notes are on the crystal's structure and ground state.", "The ground state's band edges weren't searched for again with spin–orbit coupling, so its gap with that may be too wide."]}, "run_times": {"this_property": ["Our DFT code, r²SCAN+rVV10 single point with band energies, 6 runs (16 atoms, 3×3×3 k-mesh): from 5 s (bands at 19 k-points) to 56 s (bands at 320 k-points) on 16 vCPUs, summing to 3.2 min.", "BoltzTraP2, band interpolation and Boltzmann transport (16 atoms, 8 bands, 630 irreducible k-points): 11 s on 4 vCPUs (Intel Xeon).", "Together these used 51 vCPU-minutes."]}}